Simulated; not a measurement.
{"series": "H in the O vacancy → the vacancy + H on a nearby anion, in a cell of charge +1, at the vacancy that O187 leaves in a stack of Al₂O₃ on Al₀.₂₅Ga₀.₇₅N(0001), and in stacks of the same bonding, by the channel's share of Al", "what_changes": "the channel's share of Al", "about": "These values are gathered from the members' own records, and the series may have further members that aren't given here. A pair of members is compared in the methods that have both. The methods disagree on it if two put it in opposite orders, each by more than any stated margin, and it's otherwise too close to tell if one is within that margin. Signs are counted likewise. A percentage is null where the mean size is within the margin. Agreement between methods doesn't show that they're right.", "quantities": [{"quantity": "the barrier from the start, in eV", "methods_and_checks": [{"for": ["0%: a vacancy of O, with GaN"], "about": "Plane-wave PAW DFT, with waves that fade out about a cutoff of 510 eV and end at 561, the one k-point (¼, ¼, ¼) and 0.01 eV of Gaussian smearing. A learned potential proposed each route, and r²SCAN and HSE06 each relaxed its ends and its elastic band, unless a member's note says otherwise. The other hybrids are single points on HSE06's path, and the other functionals on r²SCAN's. Each member has its own lowest route, so the partner atoms can differ, as well as what the series changes. A route has a start and an end. Each is this route's own local minimum, with the reactants or the products side by side, and their lowest form can lie well under it. Against 10 measured activation energies of H₂'s reaction with dangling bonds and of the H's loss, with zero-point terms, HSE06 was 0.35 eV off on average (16% of their size). That missed our marks, but beat predicting no change between like cases. The others' mean misses were: HISS 0.36 eV (17%), r²SCAN 0.39 eV (18%). At the Si and Ge of a channel, its barriers counted from H₂ in the gas were on average 0.33 eV too low (21%), and its energies to free an H atom 0.48 eV too high (18%). Some of the measured barriers count from H₂ dissolved in the oxide, which could move that first error by 0.1 eV (6%) either way. Those are all in Si, SiGe, SiC or SiO₂, and no other material's, passivant's or step's energy was checked. On Al₂O₃ on GaN(0001): The disorder of so small a cell leaves a built-in field of about 0.9 V/nm in the film, in HSE06, which shifts its levels with depth. The Al₂O₃ has partly ordered, following the crystal, with its O in five planes, so it is no true glass, though its band edges are taken as the glass's."}, {"for": ["25%: a vacancy of O, with Al₀.₂₅Ga₀.₇₅N"], "about": "Plane-wave PAW DFT, with waves that fade out about a cutoff of 510 eV and end at 561, the one k-point (¼, ¼, ¼) and 0.01 eV of Gaussian smearing. A learned potential proposed each route, and r²SCAN and HSE06 each relaxed its ends and its elastic band, unless a member's note says otherwise. The other hybrids are single points on HSE06's path, and the other functionals on r²SCAN's. Each member has its own lowest route, so the partner atoms can differ, as well as what the series changes. A route has a start and an end. Each is this route's own local minimum, with the reactants or the products side by side, and their lowest form can lie well under it. Against 10 measured activation energies of H₂'s reaction with dangling bonds and of the H's loss, with zero-point terms, HSE06 was 0.35 eV off on average (16% of their size). That missed our marks, but beat predicting no change between like cases. The others' mean misses were: HISS 0.36 eV (17%), r²SCAN 0.39 eV (18%). At the Si and Ge of a channel, its barriers counted from H₂ in the gas were on average 0.33 eV too low (21%), and its energies to free an H atom 0.48 eV too high (18%). Some of the measured barriers count from H₂ dissolved in the oxide, which could move that first error by 0.1 eV (6%) either way. Those are all in Si, SiGe, SiC or SiO₂, and no other material's, passivant's or step's energy was checked. On Al₂O₃ on Al₀.₂₅Ga₀.₇₅N(0001): The disorder of so small a cell leaves a built-in field of about 0.6 V/nm in the film, in HSE06, which shifts its levels with depth. The Al₂O₃ has partly ordered, following the crystal, with its O in five planes, so it is no true glass, though its band edges are taken as the glass's."}], "members": [{"member": "0%: a vacancy of O, with GaN", "HSE06": 2.16, "HISS": 2.41, "r²SCAN": 2.19}, {"member": "25%: a vacancy of O, with Al₀.₂₅Ga₀.₇₅N", "note": "In r²SCAN another route's end, with the products placed otherwise, lies 0.05 eV under this one's, so the barrier from there is that much higher.", "HSE06": 2.16, "HISS": 2.41, "r²SCAN": 2.19}], "agreement": {"margin": 0.05, "all methods": {"on_each_member's_sign": {"agree": 2, "disagree": 0}, "on_each_pair's_order": {"agree": 0, "disagree": 0, "too_close_to_tell": 1}}, "HISS against HSE06": {"on_each_member's_sign": {"agree": 2, "disagree": 0}, "on_each_pair's_order": {"agree": 0, "disagree": 0, "too_close_to_tell": 1}, "mean_difference": 0.25, "mean_absolute_difference_as_percent_of_the_mean_size": 11.6, "mean_absolute_difference_in_changes_between_members_as_percent_of_their_mean_size": null}, "r²SCAN against HSE06": {"on_each_member's_sign": {"agree": 2, "disagree": 0}, "on_each_pair's_order": {"agree": 0, "disagree": 0, "too_close_to_tell": 1}, "mean_difference": 0.03, "mean_absolute_difference_as_percent_of_the_mean_size": 1.4, "mean_absolute_difference_in_changes_between_members_as_percent_of_their_mean_size": null}}}, {"quantity": "the reverse barrier, in eV", "methods_and_checks": [{"for": ["0%: a vacancy of O, with GaN"], "about": "Plane-wave PAW DFT, with waves that fade out about a cutoff of 510 eV and end at 561, the one k-point (¼, ¼, ¼) and 0.01 eV of Gaussian smearing. A learned potential proposed each route, and r²SCAN and HSE06 each relaxed its ends and its elastic band, unless a member's note says otherwise. The other hybrids are single points on HSE06's path, and the other functionals on r²SCAN's. Each member has its own lowest route, so the partner atoms can differ, as well as what the series changes. A route has a start and an end. Each is this route's own local minimum, with the reactants or the products side by side, and their lowest form can lie well under it. Against 10 measured activation energies of H₂'s reaction with dangling bonds and of the H's loss, with zero-point terms, HSE06 was 0.35 eV off on average (16% of their size). That missed our marks, but beat predicting no change between like cases. The others' mean misses were: HISS 0.36 eV (17%), r²SCAN 0.39 eV (18%). At the Si and Ge of a channel, its barriers counted from H₂ in the gas were on average 0.33 eV too low (21%), and its energies to free an H atom 0.48 eV too high (18%). Some of the measured barriers count from H₂ dissolved in the oxide, which could move that first error by 0.1 eV (6%) either way. Those are all in Si, SiGe, SiC or SiO₂, and no other material's, passivant's or step's energy was checked. On Al₂O₃ on GaN(0001): The disorder of so small a cell leaves a built-in field of about 0.9 V/nm in the film, in HSE06, which shifts its levels with depth. The Al₂O₃ has partly ordered, following the crystal, with its O in five planes, so it is no true glass, though its band edges are taken as the glass's."}, {"for": ["25%: a vacancy of O, with Al₀.₂₅Ga₀.₇₅N"], "about": "Plane-wave PAW DFT, with waves that fade out about a cutoff of 510 eV and end at 561, the one k-point (¼, ¼, ¼) and 0.01 eV of Gaussian smearing. A learned potential proposed each route, and r²SCAN and HSE06 each relaxed its ends and its elastic band, unless a member's note says otherwise. The other hybrids are single points on HSE06's path, and the other functionals on r²SCAN's. Each member has its own lowest route, so the partner atoms can differ, as well as what the series changes. A route has a start and an end. Each is this route's own local minimum, with the reactants or the products side by side, and their lowest form can lie well under it. Against 10 measured activation energies of H₂'s reaction with dangling bonds and of the H's loss, with zero-point terms, HSE06 was 0.35 eV off on average (16% of their size). That missed our marks, but beat predicting no change between like cases. The others' mean misses were: HISS 0.36 eV (17%), r²SCAN 0.39 eV (18%). At the Si and Ge of a channel, its barriers counted from H₂ in the gas were on average 0.33 eV too low (21%), and its energies to free an H atom 0.48 eV too high (18%). Some of the measured barriers count from H₂ dissolved in the oxide, which could move that first error by 0.1 eV (6%) either way. Those are all in Si, SiGe, SiC or SiO₂, and no other material's, passivant's or step's energy was checked. On Al₂O₃ on Al₀.₂₅Ga₀.₇₅N(0001): The disorder of so small a cell leaves a built-in field of about 0.6 V/nm in the film, in HSE06, which shifts its levels with depth. The Al₂O₃ has partly ordered, following the crystal, with its O in five planes, so it is no true glass, though its band edges are taken as the glass's."}], "members": [{"member": "0%: a vacancy of O, with GaN", "HSE06": 0.85, "HISS": 1.09, "r²SCAN": 0.69}, {"member": "25%: a vacancy of O, with Al₀.₂₅Ga₀.₇₅N", "note": "In r²SCAN another route's end, with the products placed otherwise, lies 0.05 eV under this one's, so the barrier from there is that much higher.", "HSE06": 0.88, "HISS": 1.12, "r²SCAN": 0.72}], "agreement": {"margin": 0.05, "all methods": {"on_each_member's_sign": {"agree": 2, "disagree": 0}, "on_each_pair's_order": {"agree": 0, "disagree": 0, "too_close_to_tell": 1}}, "HISS against HSE06": {"on_each_member's_sign": {"agree": 2, "disagree": 0}, "on_each_pair's_order": {"agree": 0, "disagree": 0, "too_close_to_tell": 1}, "mean_difference": 0.24, "mean_absolute_difference_as_percent_of_the_mean_size": 27.7, "mean_absolute_difference_in_changes_between_members_as_percent_of_their_mean_size": null}, "r²SCAN against HSE06": {"on_each_member's_sign": {"agree": 2, "disagree": 0}, "on_each_pair's_order": {"agree": 0, "disagree": 0, "too_close_to_tell": 1}, "mean_difference": -0.16, "mean_absolute_difference_as_percent_of_the_mean_size": 18.5, "mean_absolute_difference_in_changes_between_members_as_percent_of_their_mean_size": null}}}, {"quantity": "the reaction energy, in eV", "methods_and_checks": [{"for": ["0%: a vacancy of O, with GaN"], "about": "Plane-wave PAW DFT, with waves that fade out about a cutoff of 510 eV and end at 561, the one k-point (¼, ¼, ¼) and 0.01 eV of Gaussian smearing. A learned potential proposed each route, and r²SCAN and HSE06 each relaxed its ends and its elastic band, unless a member's note says otherwise. The other hybrids are single points on HSE06's path, and the other functionals on r²SCAN's. Each member has its own lowest route, so the partner atoms can differ, as well as what the series changes. A route has a start and an end. Each is this route's own local minimum, with the reactants or the products side by side, and their lowest form can lie well under it. Against 10 measured activation energies of H₂'s reaction with dangling bonds and of the H's loss, with zero-point terms, HSE06 was 0.35 eV off on average (16% of their size). That missed our marks, but beat predicting no change between like cases. The others' mean misses were: HISS 0.36 eV (17%), r²SCAN 0.39 eV (18%). At the Si and Ge of a channel, its barriers counted from H₂ in the gas were on average 0.33 eV too low (21%), and its energies to free an H atom 0.48 eV too high (18%). Some of the measured barriers count from H₂ dissolved in the oxide, which could move that first error by 0.1 eV (6%) either way. Those are all in Si, SiGe, SiC or SiO₂, and no other material's, passivant's or step's energy was checked. On Al₂O₃ on GaN(0001): The disorder of so small a cell leaves a built-in field of about 0.9 V/nm in the film, in HSE06, which shifts its levels with depth. The Al₂O₃ has partly ordered, following the crystal, with its O in five planes, so it is no true glass, though its band edges are taken as the glass's."}, {"for": ["25%: a vacancy of O, with Al₀.₂₅Ga₀.₇₅N"], "about": "Plane-wave PAW DFT, with waves that fade out about a cutoff of 510 eV and end at 561, the one k-point (¼, ¼, ¼) and 0.01 eV of Gaussian smearing. A learned potential proposed each route, and r²SCAN and HSE06 each relaxed its ends and its elastic band, unless a member's note says otherwise. The other hybrids are single points on HSE06's path, and the other functionals on r²SCAN's. Each member has its own lowest route, so the partner atoms can differ, as well as what the series changes. A route has a start and an end. Each is this route's own local minimum, with the reactants or the products side by side, and their lowest form can lie well under it. Against 10 measured activation energies of H₂'s reaction with dangling bonds and of the H's loss, with zero-point terms, HSE06 was 0.35 eV off on average (16% of their size). That missed our marks, but beat predicting no change between like cases. The others' mean misses were: HISS 0.36 eV (17%), r²SCAN 0.39 eV (18%). At the Si and Ge of a channel, its barriers counted from H₂ in the gas were on average 0.33 eV too low (21%), and its energies to free an H atom 0.48 eV too high (18%). Some of the measured barriers count from H₂ dissolved in the oxide, which could move that first error by 0.1 eV (6%) either way. Those are all in Si, SiGe, SiC or SiO₂, and no other material's, passivant's or step's energy was checked. On Al₂O₃ on Al₀.₂₅Ga₀.₇₅N(0001): The disorder of so small a cell leaves a built-in field of about 0.6 V/nm in the film, in HSE06, which shifts its levels with depth. The Al₂O₃ has partly ordered, following the crystal, with its O in five planes, so it is no true glass, though its band edges are taken as the glass's."}], "members": [{"member": "0%: a vacancy of O, with GaN", "HSE06": 1.31, "HISS": 1.32, "r²SCAN": 1.5}, {"member": "25%: a vacancy of O, with Al₀.₂₅Ga₀.₇₅N", "note": "In r²SCAN another route's end, with the products placed otherwise, lies 0.05 eV under this one's, so the barrier from there is that much higher.", "HSE06": 1.28, "HISS": 1.3, "r²SCAN": 1.47}], "agreement": {"margin": 0.05, "all methods": {"on_each_member's_sign": {"agree": 2, "disagree": 0}, "on_each_pair's_order": {"agree": 0, "disagree": 0, "too_close_to_tell": 1}}, "HISS against HSE06": {"on_each_member's_sign": {"agree": 2, "disagree": 0}, "on_each_pair's_order": {"agree": 0, "disagree": 0, "too_close_to_tell": 1}, "mean_difference": 0.015, "mean_absolute_difference_as_percent_of_the_mean_size": 1.2, "mean_absolute_difference_in_changes_between_members_as_percent_of_their_mean_size": null}, "r²SCAN against HSE06": {"on_each_member's_sign": {"agree": 2, "disagree": 0}, "on_each_pair's_order": {"agree": 0, "disagree": 0, "too_close_to_tell": 1}, "mean_difference": 0.19, "mean_absolute_difference_as_percent_of_the_mean_size": 14.7, "mean_absolute_difference_in_changes_between_members_as_percent_of_their_mean_size": null}}}]}